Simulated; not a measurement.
{"formula": "La6In2O", "space_group": "Fm-3m", "property": "orbital make-up of the electronic states", "method": {"name": "r²SCAN, with Löwdin's projections of the states", "program": "our DFT code", "known_error": "In our tests on 61 crystals, our DFT code and VASP agreed within 0.05 eV on a centre and 1 point on a share nine times in ten, but another choice of orbitals often changes a share by 10 to 60% of itself, and typically moves a centre by 0.1 eV, or by 0.3 for an early metal's d and 0.7 for a metal's p."}, "notes": ["Our DFT code projects the states on free atoms' orbitals, made orthogonal by Löwdin's method, and our own script averages over energy, so counts and shares are approximate.", "A shell's centre is the mean energy of the middle 80% of its filled states, over all its element's atoms, and its marks are the means around their 10% and 90% points. Its count includes its share of the bonds, so a formally empty shell has one too.", "What a shell has below the lowest energy that is counted, as in the 2s bands of N, O and F, is left out, so its count can be short.", "Energies are from the Fermi level, and states are counted down to −12 eV, or −17 for In 5s. A shell may have gaps between its marks, so its centre is a mean and needn't be a level. Weight in a distant band can pull a mark far out, and the centre too.", "Densities of states are of both spins, and are converged to about 5%, except beside narrow peaks and in dips. Those at the Fermi level are averaged over about 0.1 eV, so beside a steep edge they take in its tail.", "The rest of the states lies in shells that aren't named, such as most elements' outer s, or in no orbital, as between the atoms. Most metals' empty p shells aren't projected on, so their neighbours' counts and shares take in part of that weight.", "The d shell of La is wide enough to take in part of the neighbours' states, so its weight in the filled states and at the Fermi level can be too high.", "The f shell of La is empty in the free atom, so its count is mixed in from other states, and its weight in the filled states and at the Fermi level depends much on the projection.", "These states are calculated without spin–orbit coupling, which would split In 5p."], "caution": "The crystal's structure or ground state is in some doubt; see the notes after the results.", "values": {"filled_shells": {"La 5d": {"electrons_per_atom": 2.1, "centre_eV": -1.36, "lower_mark_eV": -5.0, "upper_mark_eV": -0.3}, "La 4f": {"electrons_per_atom": 0.1, "centre_eV": -1.31, "lower_mark_eV": -5.5, "upper_mark_eV": -0.2}, "In 5s": {"electrons_per_atom": 1.2, "centre_eV": -5.29, "lower_mark_eV": -5.7, "upper_mark_eV": -4.7}, "In 5p": {"electrons_per_atom": 2.2, "centre_eV": -1.35, "lower_mark_eV": -2.1, "upper_mark_eV": -0.6}, "O 2p": {"electrons_per_atom": 4.6, "centre_eV": -5.59, "lower_mark_eV": -5.7, "upper_mark_eV": -5.3}}, "states_at_the_fermi_level_per_eV_per_atom": 0.77, "mean_states_per_eV_per_atom_in_ranges_from_the_fermi_level": {"−1.5 to 0 eV": 0.99, "−0.3 to 0 eV": 0.5, "0 to 0.3 eV": 1.22, "0 to 1.5 eV": 1.32}, "shares_at_the_fermi_level_percent": {"La 5d": 76, "La 4f": 10, "In 5p": 6, "O 2p": 1, "the rest": 7}, "states_at_the_fermi_level_per_eV_per_atom_of_its_element": {"La 5d": 0.88, "La 4f": 0.11, "In 5s": 0.01, "In 5p": 0.21, "O 2p": 0.099}}, "structure": {"cell": {"a": 10.27}, "sites": [["La", "24e", 0.2466, 0, 0], ["In", "8c", 0.25, 0.25, 0.25], ["O", "4a", 0, 0, 0]], "relaxed_in": "r²SCAN", "starting_structure": "a calculated one from the Alexandria database"}, "ground_state": {"method": "r²SCAN", "program": "our DFT code", "energy_above_hull_meV_per_atom": 93, "magnetic_order": "antiferromagnetic"}, "notes_on_the_results": {"notes": ["Within 1.5 eV of the Fermi level the density of states, per eV and atom and averaged over about 0.1 eV, is highest (1.93) at the upper end of that range. Within 1.5 eV of the Fermi level it is lowest (0.45) at −0.20 eV.", "The remaining notes are on the crystal's structure and ground state.", "Only some starts reach its moments, and DFT often gives such a metal moments that the real one lacks, so this one's may not be real."]}, "run_times": {"this_property": ["Our DFT code, r²SCAN single point with density of states, 2 runs (9 atoms, 6×6×6 k-mesh, 11×11×11 k-mesh for the density of states, spin-polarised): 2.1 to 3.1 min each on 16 vCPUs (AMD EPYC)."]}}